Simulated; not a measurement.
{"material": "P4/mmm NbIr(110) on Fd-3m TiW(100) [bcc (100)]", "family": "joints between two conductors", "design": {"substrate": "TiW", "film": "NbIr", "fit": 1}, "method": "One abrupt interface between two stoichiometric slabs in vacuum, at 0 K, with the film strained to the substrate. Indices are on the axes of each space group's standard setting. Each crystal was relaxed beforehand in r²SCAN+rVV10 in VASP. The learned potential PET-MAD ranked its faces and endings, and with D3 chose the arrangement, and but for magnetic metals and some other magnets set the film's thinning and inner displacements and each slab's far face, which DFT holds as they are. r²SCAN+rVV10 in our DFT code (PAW, 480 eV, dipole correction) relaxed up to 6 Å on each side of the interface, and the same atoms of each slab alone, for up to three pairs of endings. The values are those of the pair with the highest work of separation less the cost of its two cuts, which is the potential's less what the bare slabs gain in DFT.", "check_against_measurements": {"summary": "The works were compared with published values for 30 pairs. The 6 pairs of solid elements, whose values rest on estimated surface energies, were 0.27 J/m² off (root mean square), but the 24 of a metal on a carbide, nitride or boride, mostly measured as liquid drops and then raised by 28% (the median by which the solid metals' calculated surface energies exceed their liquids' measured surface tensions), were 1.3 J/m² too high on average, and their differences hardly beat predicting none (1.15 against 1.26 J/m²). The work functions of 41 faces, nearly all of elements, were 0.31 eV off, and 0.11 eV too low on average. Works between other compounds, and the distance, are unchecked. About a fifth of the library was added after this comparison: most of its magnets, ordered alloys and semimetals, every crystal of over 24 atoms, and those with Pr, Nd or a noble gas.", "properties": {"work of separation": {"bar": "missed, with an error in a change of 1.18 J/m², against a bar of 0.45 and 1.44 for predicting no change", "least_change_taken_as_resolved": "1.45 J/m²"}, "contact potential": {"bar": "missed, with an error in a change of 0.41 eV, against a bar of 0.30 and 0.82 for predicting no change", "least_change_taken_as_resolved": "0.45 eV"}}}, "warnings": ["TiW is a small ordered cell, which stands for a crystal whose mixed atoms are usually disordered.", "Nothing tests how far the two crystals would react in time, or whether this interface could be grown. Other faces, endings or oxygen contents can give very different values."], "caution": "Some of these results are doubtful; see the notes after them.", "substrate": {"formula": "TiW", "space_group": "Fd-3m", "lattice_lengths_A": [6.341, 6.341, 6.341], "face": "(100)", "cells_in_the_ending": 1, "outer_planes_before_relaxing": "TiW, TiW at 1.6 Å", "on_the_relaxed_bare_face": "each element's outermost atom lies at a depth of 0.0 Å for Ti and 0.3 Å for W", "bare_work_function_eV": 3.84}, "film": {"formula": "NbIr", "space_group": "P4/mmm", "lattice_lengths_A": [2.853, 2.853, 3.857], "face": "(110)", "cells_in_the_ending": 1, "outer_planes_before_relaxing": "NbIr, NbIr at 2.0 Å", "on_the_relaxed_bare_face": "each element's outermost atom lies at a depth of 0.0 Å for Nb and 0.2 Å for Ir", "note": "The lattice lengths are the unstrained crystal's, and the bare levels the strained film's.", "bare_work_function_eV": 4.6}, "fit": "5 cells of NbIr(110) on 4 of TiW(100), with [1-1-2] along [011], in 80.4 Å² and 124 atoms; the film is strained by +4.0% and −0.6% in the plane and −2.2% along its normal", "values": {"work_of_separation_J_per_m2": 4.9, "shortest_distance_across_A": 2.46, "contact_potential_eV": 0.76}, "standard_errors": {}, "definitions": {"work_of_separation_J_per_m2": "The energy to part the interface into two relaxed slabs, with the film still strained.", "shortest_distance_across_A": "The shortest distance between an atom of the substrate and one of the film.", "contact_potential_eV": "The film's work function less the substrate's, on the bare faces that join."}, "search": ["the learned potential PET-MAD, with D3's dispersion, relaxed 32 placings, and has a work of separation of 5.48 J/m² for this one", "TiW ends, before relaxing and in one cell of its face, in TiW, TiW at 1.6 Å", "NbIr ends, before relaxing and in one cell of its face, in NbIr, NbIr at 2.0 Å", "TiW's indices are on its ordered cell's axes, and its (100) is the (100) face of its parent bcc", "NbIr's (110) is (100) on the fcc-like axes that are often used for it"], "other_endings": [], "bonding": "shortest distance across 2.46 Å (Ir–Ti, the film's atom first); contacts within 1.17 times their covalent radii and 0.7 Å of both atoms' shortest: Ir–Ti 12.4 per nm² at 2.46–3.24 Å, Ir–W 7.5 per nm² at 2.48–2.92 Å, Nb–Ti 11.2 per nm² at 2.65–3.23 Å, Nb–W 13.7 per nm² at 2.66–3.38 Å", "structure": {"cell_A": [[8.968, 0.0, 0.0], [0.0, 8.968, 0.0], [0.0, 0.0, 38.4]], "symbols": "Ti W Ti W Ti W Ti W Ti W Ti W Ti W Ti W Ti W Ti W Ti W Ti W Ti W Ti W Ti W Ti W Ti W Ti W Ti W Ti W Ti W Ti W Ti W Ti W Ti W Ti W Ti W Ti W Ti W Ti W Ti W Ti W Nb Ir Nb Ir Nb Ir Nb Ir Nb Ir Nb Ir Nb Ir Nb Ir Nb Ir Nb Ir Nb Ir Nb Ir Nb Ir Nb Ir Nb Ir Nb Ir Nb Ir Nb Ir Nb Ir Nb Ir Nb Ir Nb Ir Nb Ir Nb Ir Nb Ir Nb Ir Nb Ir Nb Ir Nb Ir Nb Ir", "substrate_atoms": 64, "positions_from_the_learned_potential_A": [[2.25, 0.0, 7.68], [8.97, 2.24, 7.93], [2.24, 2.24, 9.26], [0.0, 8.97, 9.28], [8.96, 2.24, 10.85], [2.24, 8.97, 10.89], [0.0, 0.0, 12.46], [2.24, 2.24, 12.46], [2.25, 0.0, 14.02], [8.97, 2.25, 14.03], [2.26, 2.22, 15.62], [8.94, 8.96, 15.58], [0.02, 2.27, 17.16], [2.22, 8.97, 17.15], [8.89, 0.05, 18.62], [2.27, 2.1, 18.67], [2.25, 4.48, 7.68], [8.97, 6.73, 7.93], [2.24, 6.72, 9.26], [0.0, 4.48, 9.28], [8.96, 6.73, 10.85], [2.24, 4.48, 10.89], [0.0, 4.48, 12.46], [2.24, 6.73, 12.46], [2.25, 4.48, 14.04], [8.96, 6.71, 14.04], [2.24, 6.73, 15.61], [0.01, 4.47, 15.62], [8.92, 6.65, 17.14], [2.25, 4.44, 17.17], [0.31, 4.34, 19.06], [2.2, 6.75, 18.62], [6.73, 0.0, 7.68], [4.48, 2.24, 7.93], [6.73, 2.24, 9.26], [4.48, 8.97, 9.28], [4.48, 2.24, 10.85], [6.73, 8.97, 10.89], [4.48, 0.0, 12.46], [6.73, 2.24, 12.46], [6.71, 0.01, 14.03], [4.49, 2.25, 14.03], [6.74, 2.28, 15.64], [4.49, 0.03, 15.61], [4.53, 2.32, 17.22], [6.7, 0.06, 17.19], [4.45, 0.11, 18.81], [6.87, 2.32, 18.79], [6.73, 4.48, 7.68], [4.48, 6.73, 7.93], [6.73, 6.72, 9.26], [4.48, 4.48, 9.28], [4.48, 6.73, 10.85], [6.73, 4.48, 10.89], [4.48, 4.48, 12.46], [6.73, 6.73, 12.46], [6.73, 4.49, 14.04], [4.49, 6.73, 14.04], [6.7, 6.72, 15.64], [4.49, 4.48, 15.63], [4.45, 6.73, 17.23], [6.74, 4.5, 17.26], [4.35, 4.52, 18.97], [6.59, 6.77, 18.71], [3.65, 4.82, 30.72], [6.33, 5.73, 30.68], [4.54, 6.62, 28.75], [5.43, 3.93, 28.81], [3.64, 4.82, 26.8], [6.33, 5.72, 26.78], [4.51, 6.62, 24.88], [5.51, 3.92, 24.83], [3.9, 4.9, 22.79], [6.4, 5.67, 22.88], [4.46, 6.82, 20.58], [5.0, 2.57, 20.35], [1.85, 1.24, 30.72], [4.54, 2.14, 30.68], [2.74, 3.03, 28.75], [3.64, 0.34, 28.81], [1.85, 1.23, 26.8], [4.54, 2.13, 26.78], [2.67, 3.12, 24.75], [3.63, 0.35, 24.81], [1.7, 1.24, 22.92], [4.45, 2.21, 22.99], [2.49, 3.16, 21.11], [3.94, 0.39, 21.21], [0.06, 6.62, 30.72], [2.75, 7.53, 30.68], [0.95, 8.41, 28.75], [1.85, 5.72, 28.81], [0.05, 6.61, 26.8], [2.74, 7.51, 26.78], [0.99, 8.39, 24.83], [1.79, 5.7, 24.72], [8.95, 6.72, 22.56], [2.71, 7.5, 22.87], [1.64, 8.66, 20.62], [2.08, 5.66, 20.93], [7.23, 3.03, 30.72], [0.95, 3.94, 30.68], [8.12, 4.82, 28.75], [0.05, 2.14, 28.81], [7.23, 3.02, 26.8], [0.95, 3.92, 26.78], [8.15, 4.76, 24.8], [8.96, 2.15, 24.79], [7.03, 2.76, 22.51], [0.5, 3.98, 22.64], [6.9, 4.76, 20.6], [0.0, 2.1, 20.39], [5.44, 8.41, 30.72], [8.13, 0.35, 30.68], [6.33, 1.23, 28.75], [7.23, 7.52, 28.81], [5.43, 8.41, 26.8], [8.12, 0.34, 26.78], [6.34, 1.23, 24.8], [7.32, 7.47, 24.82], [5.56, 8.24, 22.93], [8.18, 0.3, 22.77], [6.9, 8.94, 20.58], [8.78, 6.78, 19.92]], "relaxed_positions_A": [[2.25, 0.0, 7.68], [8.97, 2.24, 7.93], [2.24, 2.24, 9.26], [0.0, 8.97, 9.28], [8.96, 2.24, 10.85], [2.24, 8.97, 10.89], [0.0, 0.0, 12.46], [2.24, 2.24, 12.46], [2.26, 0.0, 14.0], [8.97, 2.25, 14.02], [2.26, 2.22, 15.64], [8.95, 8.98, 15.58], [-0.01, 2.28, 17.19], [2.22, 8.95, 17.15], [8.88, 0.08, 18.62], [2.28, 2.1, 18.65], [2.25, 4.48, 7.68], [8.97, 6.73, 7.93], [2.24, 6.72, 9.26], [0.0, 4.48, 9.28], [8.96, 6.73, 10.85], [2.24, 4.48, 10.89], [0.0, 4.48, 12.46], [2.24, 6.73, 12.46], [2.25, 4.47, 14.03], [8.96, 6.72, 14.01], [2.25, 6.72, 15.61], [0.01, 4.48, 15.61], [8.93, 6.64, 17.18], [2.26, 4.45, 17.14], [0.36, 4.35, 19.13], [2.2, 6.71, 18.62], [6.73, 0.0, 7.68], [4.48, 2.24, 7.93], [6.73, 2.24, 9.26], [4.48, 8.97, 9.28], [4.48, 2.24, 10.85], [6.73, 8.97, 10.89], [4.48, 0.0, 12.46], [6.73, 2.24, 12.46], [6.71, 0.02, 14.02], [4.49, 2.25, 14.04], [6.74, 2.29, 15.65], [4.49, 0.02, 15.61], [4.57, 2.34, 17.23], [6.69, 0.05, 17.19], [4.45, 0.16, 18.8], [6.85, 2.34, 18.8], [6.73, 4.48, 7.68], [4.48, 6.73, 7.93], [6.73, 6.72, 9.26], [4.48, 4.48, 9.28], [4.48, 6.73, 10.85], [6.73, 4.48, 10.89], [4.48, 4.48, 12.46], [6.73, 6.73, 12.46], [6.72, 4.48, 14.05], [4.49, 6.73, 14.02], [6.7, 6.71, 15.62], [4.48, 4.49, 15.63], [4.46, 6.73, 17.25], [6.73, 4.5, 17.27], [4.31, 4.51, 19.02], [6.59, 6.76, 18.69], [3.62, 4.79, 30.72], [6.3, 5.7, 30.69], [4.51, 6.58, 28.75], [5.41, 3.9, 28.81], [3.61, 4.79, 26.8], [6.3, 5.69, 26.78], [4.42, 6.49, 24.82], [5.44, 3.9, 24.81], [4.26, 4.75, 22.39], [6.52, 5.64, 22.94], [4.39, 6.87, 20.47], [4.95, 2.55, 20.36], [1.83, 1.2, 30.72], [4.51, 2.11, 30.69], [2.71, 3.0, 28.75], [3.61, 0.31, 28.81], [1.82, 1.2, 26.8], [4.51, 2.1, 26.78], [2.65, 3.18, 24.71], [3.63, 0.29, 24.83], [1.71, 1.17, 23.0], [4.4, 2.16, 23.0], [2.41, 3.03, 21.14], [3.91, 0.35, 21.21], [0.03, 6.59, 30.72], [2.72, 7.49, 30.69], [0.92, 8.38, 28.75], [1.82, 5.69, 28.81], [0.03, 6.58, 26.8], [2.71, 7.48, 26.78], [0.97, 8.36, 24.84], [1.72, 5.68, 24.7], [9.01, 6.72, 22.59], [2.76, 7.4, 22.83], [1.55, 8.67, 20.68], [2.04, 5.6, 20.95], [7.21, 3.0, 30.72], [0.92, 3.91, 30.69], [8.1, 4.79, 28.75], [0.03, 2.1, 28.81], [7.2, 2.99, 26.8], [0.92, 3.89, 26.78], [8.12, 4.7, 24.8], [8.94, 2.12, 24.79], [6.99, 2.71, 22.46], [0.45, 3.94, 22.61], [6.9, 4.75, 20.57], [-0.04, 2.08, 20.43], [5.41, 8.38, 30.72], [8.1, 0.32, 30.69], [6.3, 1.2, 28.75], [7.2, 7.48, 28.81], [5.41, 8.37, 26.8], [8.09, 0.31, 26.78], [6.33, 1.23, 24.83], [7.28, 7.47, 24.81], [5.51, 8.27, 23.0], [8.13, 0.26, 22.77], [6.83, 8.91, 20.56], [8.78, 6.76, 19.95]], "largest_force_eV_per_A": 0.068}, "notes_on_the_results": {"warnings": ["The joined cell has rearranged, moving an atom of Ir in NbIr by 2.0 Å, and another search could end elsewhere."]}, "run_times": ["structure search with the learned potential PET-MAD and D3 (124 atoms): 375 s on 16 vCPUs (AMD EPYC).", "r²SCAN+rVV10 relaxation of a slab in our DFT code, 4 runs (60 to 124 atoms): 89 to 932 s each on 16 vCPUs (Intel Xeon).", "r²SCAN+rVV10 single point of a slab in our DFT code, 3 runs (60 to 124 atoms): 90 to 699 s each on 16 vCPUs (Intel Xeon)."]}